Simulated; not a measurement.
{"formula": "Ga7AlP8", "space_group": "F-43m", "property": "second-order optical susceptibility", "method": {"name": "r²SCAN perturbation theory to third order, for the electrons at low frequency with the ions held", "program": "The DFT code, with our own scripts for the figures over directions", "known_error": "In our tests on 17 crystals with gaps over 1.5 eV in r²SCAN, a main entry was typically 15% from the one measured with infrared light and at worst 3 times it, in NaNO₂, and small entries were far rougher."}, "notes": ["The response has local fields but no excitons, and keeps r²SCAN's own gap, which is about 1.9 eV on its k-mesh, though a mesh can miss the band edges.", "d is half of χ⁽²⁾, in Voigt's notation with x, y and z along a, b and c. Symmetry, and Kleinman's at low frequency, gives the entries that aren't listed, and all change sign in the inverted crystal.", "A powder's d is Kurtz and Perry's root mean square over orientations, which ignores phase matching. The largest d is a size, without its sign.", "Miller's ratio is the powder's d over the cube of the mean linear susceptibility.", "A direction in square brackets is a lattice vector's.", "The remaining notes are on the crystal's structure and ground state.", "The gap in r²SCAN is typically 20 to 30% too narrow, by our tests."], "structure": {"cell": {"a": 10.912}, "sites": [["Ga", "4a", 0, 0, 0], ["Ga", "24g", 0.0001, 0.25, 0.25], ["Al", "4b", 0.5, 0.5, 0.5], ["P", "16e", 0.375, 0.375, 0.375], ["P", "16e", 0.875, 0.875, 0.875]], "relaxed_in": "r²SCAN", "starting_structure": "an ordered model of a disordered alloy, made by putting other elements into a structure from the Materials Project or the Crystallography Open Database and relaxing it with the learned potential PET-OMat"}, "values": {"powder_d_pm_per_V": 32.5, "largest_d_with_pump_and_harmonic_polarised_alike_pm_per_V": 44.4, "light_polarised_for_that_d": "along [111]", "d_pm_per_V": {"d14": -38.4}, "refractive_index": 3.018, "miller_ratio_pm_per_V": 0.061}, "ground_state": {"method": "r²SCAN", "program": "dft", "energy_above_hull_meV_per_atom": 2, "magnetic_order": "none"}, "run_times": {"this_property": ["r²SCAN DFPT Raman tensors and χ⁽²⁾ with their ground state (16 atoms, 3×3×3 k-mesh, 5×5×5 k-mesh for the density and further k-points of its own for the field's response): 2.3 min on 16 vCPUs (AMD EPYC)."]}}